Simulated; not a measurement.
{"material": "Ge/Si₀.₅Ge₀.₄₀₆₂₅Sn₀.₀₉₃₇₅ on Ge(001)", "family": "junctions of silicon, germanium and tin", "design": {"substrate": "Ge", "face": "001", "first": "Ge", "second": "Si0.5Ge0.40625Sn0.09375"}, "junction": "Ge/Si₀.₅Ge₀.₄₀₆₂₅Sn₀.₀₉₃₇₅ on Ge(001)", "substrate": "Ge", "face": "001", "method": "VASP 6.6.1. Each layer is strained to the substrate's lattice and relaxed in r²SCAN+rVV10. Its band edges are HSE06's, plus the shift that spin–orbit coupling gives the valence edge in r²SCAN. A superlattice of the two, relaxed in r²SCAN, lines them up. An alloy's conduction edge is the centre of its lowest unfolded valley. In the second layer, high levels have a lower weight in that centre, which falls to nothing between 1.2 and 1.6 eV above the mean energy of the lower half of the valley's weight. In the second layer, the small cell gives only each valley's mean over its equivalent points, which is split as the same strain splits it in the parent crystals, by their HSE06 runs. A parent with no gap, or with no run under this sign of strain, takes a similar crystal's splitting. In group IV, X keeps the small cell's own splitting. An alloy's valence edge comes from the centre of its cell's three top levels, split again by the standard three-band formula, with its parents' calculated splitting under this strain and the cell's own strength of spin–orbit coupling.", "check_against_measurements": {"summary": "Against 19 measured junctions on (001), the barrier for holes missed by 0.10 eV on average, which passed narrowly. Most were measured by only one laboratory each, 17 have pure silicon as one side, and only three differ in tin, by up to 10%. The four barriers for electrons all join silicon to alloys with at most 35% germanium, so those in germanium-rich or tin alloys are unchecked, as are junctions of germanium with its tin alloys, the (110) face and the gaps.", "properties": {"barrier for holes": {"bar": "met", "least_change_taken_as_resolved": "0.2 eV"}, "barrier for electrons": {"bar": "missed, with only four measured junctions against the six needed, though those were 0.05 eV off on average", "least_change_taken_as_resolved": "0.2 eV"}}}, "limits": "The atoms are at rest and the interfaces abrupt. Each layer is taken as coherent and uniform, whether or not it could be grown so. This method's gaps are mostly too small, by up to about 0.3 eV in cubic III–V compounds, 0.5 in cubic II–VI ones and 0.9 in ZnO, so it can close a narrow gap that is really open. Against the centre of the top levels in cells of 256 atoms, in r²SCAN without spin–orbit coupling, an alloy's valence edge was mostly within 0.04 eV, but up to 0.12 too low in alloys of very unlike anions, whose highest, partly localised level lay up to 0.18 above it. The small cell also mixes the valleys, so the conduction edge can lie 0.3 eV or more above the cell's lowest level, and is then uncertain by about 0.1. The check against measurements was made without the lower weight of high levels or the parents' splitting of the valleys, so it doesn't test those steps.", "definition": "A barrier is the step in energy that a carrier meets in passing from the first layer into the second, as the mean of the superlattice's two interfaces. For electrons it is the second layer's conduction edge less the first's, and for holes the first layer's valence edge less the second's.", "barriers_eV": {"HSE06": {"electrons": -0.14, "holes": 0.221}, "HSE06 with spin–orbit coupling": {"electrons": -0.14, "holes": 0.255}}, "alignment_as_calculated": "of type II, with electrons in the second layer and holes in the first, whose edges lie 0.58 eV apart, though its smaller barrier is near enough to zero for the method's error to change the type", "first_layer": {"material": "Ge", "cell": "four atoms", "unstrained_a_by_Vegards_law_A": 5.65, "mean_strain_in_plane_percent": 0.0, "strain_along_growth_axis_percent": 0.0, "mean_tensile_stress_in_plane_GPa": -0.0, "mean_bond_lengths_A": {"Ge–Ge": 2.447}, "band_gap_eV": {"HSE06": 0.812, "HSE06 with spin–orbit coupling": 0.716}, "HSE06_valleys_above_conduction_edge_eV": {"L": [-0.0, -0.0, 0.0, 0.0], "Γ": [0.09], "Δ": [0.24, 0.24, 0.24], "X": [0.44, 0.44, 0.44]}, "r2SCAN_splitting_of_top_two_valence_bands_eV": 0.0, "structure_before_relaxing": {"cell_A": [[3.995, 0.0, 0.0], [0.0, 3.995, 0.0], [0.0, 0.0, 5.65]], "symbols": ["Ge", "Ge", "Ge", "Ge"], "positions_A": [[0.0, 0.0, 0.706], [1.998, 0.0, 2.119], [1.998, 1.998, 3.531], [0.0, 1.998, 4.944]]}, "structure_after_relaxing": {"cell_A": [[3.995, 0.0, 0.0], [0.0, 3.995, 0.0], [0.0, 0.0, 5.65]], "symbols": ["Ge", "Ge", "Ge", "Ge"], "positions_A": [[0.0, 0.0, 0.706], [1.998, 0.0, 2.119], [1.998, 1.998, 3.531], [0.0, 1.998, 4.944]]}}, "second_layer": {"material": "Si0.5Ge0.40625Sn0.09375", "cell": "one special quasirandom structure of 32 atoms", "unstrained_a_by_Vegards_law_A": 5.624, "mean_strain_in_plane_percent": 0.46, "strain_along_growth_axis_percent": -0.63, "mean_tensile_stress_in_plane_GPa": 0.9, "mean_bond_lengths_A": {"Ge–Ge": 2.46, "Ge–Sn": 2.578, "Si–Ge": 2.42, "Si–Si": 2.367, "Si–Sn": 2.55, "Sn–Sn": 2.708}, "band_gap_eV": {"HSE06": 0.893, "HSE06 with spin–orbit coupling": 0.831}, "HSE06_valleys_above_conduction_edge_eV": {"Δ": [0.07, 0.07, 0.0], "X": [0.19, 0.19, 0.03], "L": [0.32, 0.32, 0.32, 0.32], "Γ": [1.07]}, "splitting_of_top_two_valence_bands_from_its_parents_under_this_strain_eV": 0.043, "small_cells_own_highest_level_above_the_valence_edge_eV": 0.021, "structure_before_relaxing": {"cell_A": [[7.99, 0.0, 0.0], [0.0, 7.99, 0.0], [0.0, 0.0, 11.199]], "symbols": ["Ge", "Si", "Si", "Ge", "Sn", "Sn", "Si", "Si", "Si", "Ge", "Si", "Ge", "Si", "Si", "Si", "Si", "Sn", "Ge", "Ge", "Ge", "Ge", "Si", "Ge", "Si", "Si", "Si", "Ge", "Ge", "Si", "Ge", "Ge", "Si"], "positions_A": [[0.0, 0.0, 0.7], [1.998, 0.0, 2.1], [1.998, 1.998, 3.5], [0.0, 1.998, 4.9], [0.0, 0.0, 6.3], [1.998, 0.0, 7.7], [1.998, 1.998, 9.099], [0.0, 1.998, 10.499], [0.0, 3.995, 0.7], [1.998, 3.995, 2.1], [1.998, 5.993, 3.5], [0.0, 5.993, 4.9], [0.0, 3.995, 6.3], [1.998, 3.995, 7.7], [1.998, 5.993, 9.099], [0.0, 5.993, 10.499], [3.995, 0.0, 0.7], [5.993, 0.0, 2.1], [5.993, 1.998, 3.5], [3.995, 1.998, 4.9], [3.995, 0.0, 6.3], [5.993, 0.0, 7.7], [5.993, 1.998, 9.099], [3.995, 1.998, 10.499], [3.995, 3.995, 0.7], [5.993, 3.995, 2.1], [5.993, 5.993, 3.5], [3.995, 5.993, 4.9], [3.995, 3.995, 6.3], [5.993, 3.995, 7.7], [5.993, 5.993, 9.099], [3.995, 5.993, 10.499]]}, "structure_after_relaxing": {"cell_A": [[7.99, 0.0, 0.0], [0.0, 7.99, 0.0], [0.0, 0.0, 11.177]], "symbols": ["Ge", "Si", "Si", "Ge", "Sn", "Sn", "Si", "Si", "Si", "Ge", "Si", "Ge", "Si", "Si", "Si", "Si", "Sn", "Ge", "Ge", "Ge", "Ge", "Si", "Ge", "Si", "Si", "Si", "Ge", "Ge", "Si", "Ge", "Ge", "Si"], "positions_A": [[0.048, 0.0, 0.679], [1.909, 0.0, 2.206], [1.996, 2.014, 3.465], [0.025, 2.148, 4.816], [-0.088, -0.0, 6.233], [2.082, -0.0, 7.852], [1.99, 2.169, 9.183], [0.012, 2.049, 10.505], [-0.028, 3.995, 0.694], [2.016, 3.995, 2.05], [1.996, 5.976, 3.465], [0.025, 5.843, 4.816], [0.042, 3.995, 6.307], [1.981, 3.995, 7.686], [1.99, 5.821, 9.183], [0.012, 5.941, 10.505], [3.949, 0.0, 0.669], [6.078, 0.0, 2.143], [5.996, 2.086, 3.445], [3.978, 2.042, 4.871], [4.089, 0.0, 6.247], [5.908, 0.0, 7.776], [5.987, 2.018, 9.104], [3.977, 2.152, 10.448], [4.03, 3.995, 0.692], [5.985, 3.995, 2.0], [5.996, 5.904, 3.445], [3.978, 5.948, 4.871], [3.953, 3.995, 6.31], [6.006, 3.995, 7.623], [5.987, 5.973, 9.104], [3.977, 5.838, 10.448]]}}, "superlattice_before_relaxing": {"cell_A": [[7.99, 0.0, 0.0], [0.0, 7.99, 0.0], [0.0, 0.0, 33.716]], "symbols": ["Ge", "Ge", "Ge", "Ge", "Ge", "Ge", "Ge", "Ge", "Ge", "Ge", "Ge", "Ge", "Ge", "Ge", "Ge", "Ge", "Ge", "Ge", "Ge", "Ge", "Ge", "Ge", "Ge", "Ge", "Ge", "Ge", "Ge", "Ge", "Ge", "Ge", "Ge", "Ge", "Ge", "Ge", "Ge", "Ge", "Ge", "Ge", "Ge", "Ge", "Ge", "Ge", "Ge", "Ge", "Ge", "Ge", "Ge", "Ge", "Ge", "Si", "Si", "Ge", "Sn", "Sn", "Si", "Si", "Si", "Ge", "Si", "Ge", "Si", "Si", "Si", "Si", "Sn", "Ge", "Ge", "Ge", "Ge", "Si", "Ge", "Si", "Si", "Si", "Ge", "Ge", "Si", "Ge", "Ge", "Si", "Ge", "Si", "Si", "Ge", "Si", "Ge", "Si", "Ge", "Sn", "Ge", "Ge", "Ge", "Si", "Si", "Ge", "Ge"], "positions_A": [[7.99, 7.99, 0.706], [1.998, 7.99, 2.119], [1.998, 1.998, 3.531], [7.99, 1.998, 4.944], [7.99, 7.99, 6.356], [1.998, 7.99, 7.769], [1.998, 1.998, 9.181], [7.99, 1.998, 10.594], [7.99, 7.99, 12.006], [1.998, 7.99, 13.419], [1.998, 1.998, 14.831], [7.99, 1.998, 16.244], [7.99, 3.995, 0.706], [1.998, 3.995, 2.119], [1.998, 5.993, 3.531], [7.99, 5.993, 4.944], [7.99, 3.995, 6.356], [1.998, 3.995, 7.769], [1.998, 5.993, 9.181], [7.99, 5.993, 10.594], [7.99, 3.995, 12.006], [1.998, 3.995, 13.419], [1.998, 5.993, 14.831], [7.99, 5.993, 16.244], [3.995, 7.99, 0.706], [5.993, 7.99, 2.119], [5.993, 1.998, 3.531], [3.995, 1.998, 4.944], [3.995, 7.99, 6.356], [5.993, 7.99, 7.769], [5.993, 1.998, 9.181], [3.995, 1.998, 10.594], [3.995, 7.99, 12.006], [5.993, 7.99, 13.419], [5.993, 1.998, 14.831], [3.995, 1.998, 16.244], [3.995, 3.995, 0.706], [5.993, 3.995, 2.119], [5.993, 5.993, 3.531], [3.995, 5.993, 4.944], [3.995, 3.995, 6.356], [5.993, 3.995, 7.769], [5.993, 5.993, 9.181], [3.995, 5.993, 10.594], [3.995, 3.995, 12.006], [5.993, 3.995, 13.419], [5.993, 5.993, 14.831], [3.995, 5.993, 16.244], [0.048, 0.0, 17.629], [1.909, 0.0, 19.156], [1.996, 2.014, 20.415], [0.025, 2.148, 21.766], [7.902, 7.99, 23.183], [2.082, 0.0, 24.802], [1.99, 2.169, 26.133], [0.012, 2.049, 27.455], [7.962, 3.995, 17.644], [2.016, 3.995, 19.0], [1.996, 5.976, 20.415], [0.025, 5.843, 21.766], [0.042, 3.995, 23.257], [1.981, 3.995, 24.636], [1.99, 5.821, 26.133], [0.012, 5.941, 27.455], [3.949, 0.0, 17.619], [6.078, 0.0, 19.093], [5.996, 2.086, 20.395], [3.978, 2.042, 21.821], [4.089, 0.0, 23.197], [5.908, 0.0, 24.726], [5.987, 2.018, 26.054], [3.977, 2.152, 27.398], [4.03, 3.995, 17.642], [5.985, 3.995, 18.95], [5.996, 5.904, 20.395], [3.978, 5.948, 21.821], [3.953, 3.995, 23.26], [6.006, 3.995, 24.573], [5.987, 5.973, 26.054], [3.977, 5.838, 27.398], [0.048, 0.0, 28.806], [1.909, 0.0, 30.333], [1.996, 2.014, 31.593], [0.025, 2.148, 32.943], [7.962, 3.995, 28.821], [2.016, 3.995, 30.177], [1.996, 5.976, 31.593], [0.025, 5.843, 32.943], [3.949, 0.0, 28.796], [6.078, 0.0, 30.271], [5.996, 2.086, 31.573], [3.978, 2.042, 32.998], [4.03, 3.995, 28.819], [5.985, 3.995, 30.127], [5.996, 5.904, 31.573], [3.978, 5.948, 32.998]]}, "superlattice_after_relaxing": {"cell_A": [[7.99, 0.0, 0.0], [0.0, 7.99, 0.0], [0.0, 0.0, 33.716]], "symbols": ["Ge", "Ge", "Ge", "Ge", "Ge", "Ge", "Ge", "Ge", "Ge", "Ge", "Ge", "Ge", "Ge", "Ge", "Ge", "Ge", "Ge", "Ge", "Ge", "Ge", "Ge", "Ge", "Ge", "Ge", "Ge", "Ge", "Ge", "Ge", "Ge", "Ge", "Ge", "Ge", "Ge", "Ge", "Ge", "Ge", "Ge", "Ge", "Ge", "Ge", "Ge", "Ge", "Ge", "Ge", "Ge", "Ge", "Ge", "Ge", "Ge", "Si", "Si", "Ge", "Sn", "Sn", "Si", "Si", "Si", "Ge", "Si", "Ge", "Si", "Si", "Si", "Si", "Sn", "Ge", "Ge", "Ge", "Ge", "Si", "Ge", "Si", "Si", "Si", "Ge", "Ge", "Si", "Ge", "Ge", "Si", "Ge", "Si", "Si", "Ge", "Si", "Ge", "Si", "Ge", "Sn", "Ge", "Ge", "Ge", "Si", "Si", "Ge", "Ge"], "positions_A": [[7.994, 7.99, 0.672], [1.998, 7.99, 2.091], [2.002, 1.992, 3.513], [7.986, 1.998, 4.916], [7.989, 7.99, 6.332], [2.003, 7.99, 7.743], [2.007, 1.993, 9.162], [7.994, 1.985, 10.565], [7.997, 7.99, 12.001], [1.998, 7.99, 13.427], [1.98, 2.023, 14.811], [8.008, 2.021, 16.288], [8.001, 3.995, 0.719], [2.008, 3.995, 2.114], [2.002, 5.998, 3.513], [7.986, 5.993, 4.916], [7.99, 3.995, 6.334], [2.002, 3.995, 7.75], [2.007, 5.997, 9.162], [7.994, 6.005, 10.566], [7.99, 3.995, 11.948], [1.973, 3.995, 13.372], [1.98, 5.967, 14.811], [8.008, 5.969, 16.288], [3.986, 7.99, 0.66], [5.988, 7.99, 2.076], [5.987, 1.996, 3.497], [3.999, 1.994, 4.922], [4.0, 7.99, 6.333], [5.992, 7.99, 7.745], [5.992, 1.992, 9.162], [4.001, 1.995, 10.588], [4.002, 7.99, 12.014], [6.006, 7.99, 13.43], [6.025, 2.013, 14.829], [3.994, 2.098, 16.18], [3.976, 3.995, 0.66], [5.976, 3.995, 2.083], [5.987, 5.994, 3.497], [3.999, 5.996, 4.922], [3.999, 3.995, 6.334], [5.994, 3.995, 7.753], [5.992, 5.999, 9.162], [4.001, 5.995, 10.588], [4.005, 3.995, 12.003], [6.028, 3.995, 13.394], [6.025, 5.977, 14.829], [3.994, 5.893, 16.18], [0.039, -0.0, 17.711], [1.916, -0.0, 19.199], [2.003, 2.019, 20.445], [0.025, 2.157, 21.788], [7.898, 7.99, 23.201], [2.079, -0.0, 24.827], [1.991, 2.177, 26.155], [0.006, 2.056, 27.462], [7.991, 3.995, 17.669], [2.031, 3.995, 19.02], [2.003, 5.972, 20.445], [0.025, 5.834, 21.788], [0.043, 3.995, 23.285], [1.982, 3.995, 24.658], [1.991, 5.813, 26.155], [0.006, 5.935, 27.462], [3.967, -0.0, 17.687], [6.08, -0.0, 19.163], [5.992, 2.105, 20.419], [3.979, 2.049, 21.85], [4.086, -0.0, 23.219], [5.903, -0.0, 24.749], [5.979, 2.022, 26.072], [3.975, 2.166, 27.425], [4.011, 3.995, 17.609], [5.976, 3.995, 18.932], [5.992, 5.885, 20.419], [3.979, 5.941, 21.85], [3.95, 3.995, 23.287], [6.002, 3.995, 24.592], [5.979, 5.968, 26.072], [3.975, 5.824, 27.425], [0.046, 0.0, 28.787], [1.895, 0.0, 30.315], [1.967, 1.995, 31.591], [0.026, 2.023, 33.003], [7.945, 3.995, 28.835], [1.979, 3.995, 30.202], [1.967, 5.996, 31.591], [0.026, 5.968, 33.003], [3.936, 0.0, 28.79], [6.078, 0.0, 30.233], [6.013, 2.034, 31.592], [3.961, 1.997, 32.952], [4.03, 3.995, 28.878], [6.001, 3.995, 30.193], [6.013, 5.957, 31.592], [3.961, 5.994, 32.952]]}, "run_times": ["r²SCAN+rVV10 relaxation of a strained layer in VASP, 2 runs (4 to 32 atoms): 76 to 1,340 s each on 16 vCPUs (AMD EPYC, Intel Xeon).", "r²SCAN and HSE06 levels of a strained layer in VASP, 2 runs (4 to 32 atoms): 237 to 1,397 s each on 16 vCPUs (AMD EPYC, Intel Xeon).", "r²SCAN levels of a strained layer, without and with spin–orbit coupling, in VASP, 2 runs (4 to 32 atoms): 44 to 517 s each on 16 vCPUs (AMD EPYC, Intel Xeon).", "r²SCAN relaxation of the superlattice in VASP (96 atoms): 1,138 s on 60 vCPUs (Intel Xeon)."]}